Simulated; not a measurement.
{"formula": "SrCoRuO6", "space_group": "P312", "property": "infrared spectrum", "method": {"name": "r²SCAN+U (U = 2.3 eV on Co), from the harmonic vibrations at Γ and the Born charges, with those charges from Berry phases, and with the electronic permittivity in HSE06", "program": "dft", "known_error": "In our tests of r²SCAN on 200 measured infrared and Raman lines of 41 crystals, half of the frequencies were within 1.6% and nine in ten within 7%, soft ones worst, but no intensity was compared with a measurement; none of those tests was on a magnet."}, "notes": ["In our tests HSE06's electronic permittivity was 5% below the measured one in MnO, and 7 to 25% below PBEsol+U's in four oxides.", "By symmetry, the optical modes are 3A1, seen in Raman spectra alone; 5A2, seen in infrared spectra alone; and 8E, seen in both Raman and infrared spectra.", "Only a few kinds of bond are examined in naming a mode's motion, so it may also stretch others.", "The lines are at their harmonic, transverse frequencies. Stability away from Γ wasn't calculated. Intensities are areas, averaged over directions and for a mole of the formula as it's written. A relative one has the largest as 100, and is null where symmetry forbids the line. Brackets give the direction of the field that is absorbed. Only the main shares of the kinetic energy are given.", "The remaining notes are on the crystal's structure and ground state.", "r²SCAN+U can choose the wrong magnetic order, or give one to a crystal that really has none."], "caution": "The crystal's structure or ground state is in some doubt; see the notes after the results.", "values": {"infrared_active_lines": 13, "strongest_line_cm-1": 642, "its_intensity_km_per_mol": 3281, "total_intensity_km_per_mol": 6296, "highest_polar_longitudinal_frequency_cm-1": 709, "lines": [{"frequency_cm-1": 119, "symmetry": "E (⊥ c)", "relative_intensity": 5, "raman_active": true, "kinetic_energy": "Sr 74%"}, {"frequency_cm-1": 120, "symmetry": "A2 (∥ c)", "relative_intensity": 6, "raman_active": false, "kinetic_energy": "Sr 57%, O 35%"}, {"frequency_cm-1": 229, "symmetry": "E (⊥ c)", "relative_intensity": 0, "raman_active": true, "kinetic_energy": "O 95%"}, {"frequency_cm-1": 234, "symmetry": "A2 (∥ c)", "relative_intensity": 0, "raman_active": false, "kinetic_energy": "Ru 52%, O 20%, Co 18%"}, {"frequency_cm-1": 267, "symmetry": "A2 (∥ c)", "relative_intensity": 3, "raman_active": false, "kinetic_energy": "O 64%, Co 26%"}, {"frequency_cm-1": 316, "symmetry": "A1", "relative_intensity": null, "raman_active": true, "kinetic_energy": "O 100%"}, {"frequency_cm-1": 326, "symmetry": "E (⊥ c)", "relative_intensity": 6, "raman_active": true, "kinetic_energy": "O 79%, Ru 21%"}, {"frequency_cm-1": 375, "symmetry": "E (⊥ c)", "relative_intensity": 0, "raman_active": true, "kinetic_energy": "Co 45%, O 29%, Ru 26%"}, {"frequency_cm-1": 479, "symmetry": "E (⊥ c)", "relative_intensity": 29, "raman_active": true, "kinetic_energy": "O 79%, Co 20%", "motion": "stretches Co–O"}, {"frequency_cm-1": 542, "symmetry": "E (⊥ c)", "relative_intensity": 4, "raman_active": true, "kinetic_energy": "O 93%", "motion": "stretches Co–O"}, {"frequency_cm-1": 547, "symmetry": "E (⊥ c)", "relative_intensity": 11, "raman_active": true, "kinetic_energy": "O 96%", "motion": "stretches Ru–O and Co–O"}, {"frequency_cm-1": 563, "symmetry": "A2 (∥ c)", "relative_intensity": 5, "raman_active": false, "kinetic_energy": "O 72%, Co 27%", "motion": "stretches Co–O"}, {"frequency_cm-1": 613, "symmetry": "A1", "relative_intensity": null, "raman_active": true, "kinetic_energy": "O 100%", "motion": "stretches Co–O"}, {"frequency_cm-1": 619, "symmetry": "A2 (∥ c)", "relative_intensity": 21, "raman_active": false, "kinetic_energy": "O 80%", "motion": "stretches Ru–O"}, {"frequency_cm-1": 642, "symmetry": "E (⊥ c)", "relative_intensity": 100, "raman_active": true, "kinetic_energy": "O 91%", "motion": "stretches Ru–O"}, {"frequency_cm-1": 728, "symmetry": "A1", "relative_intensity": null, "raman_active": true, "kinetic_energy": "O 100%", "motion": "stretches Ru–O"}]}, "structure": {"cell": {"a": 5.022, "c": 5.294}, "sites": [["Sr", "1a", 0, 0, 0], ["Co", "1d", "1/3", "2/3", 0.5], ["Ru", "1f", "2/3", "1/3", 0.5], ["O", "6l", 0.0028, 0.3909, 0.698]], "relaxed_in": "r²SCAN+U (U = 2.3 eV on Co)", "starting_structure": "a calculated one from the Alexandria database"}, "ground_state": {"method": "r²SCAN+U", "program": "dft", "energy_above_hull_meV_per_atom": 50, "magnetic_order": "antiferromagnetic"}, "notes_on_the_results": {"notes": ["The Born charges, as means over directions and each element's atoms, are 2.86 for Sr, 1.57 for Co, 5.49 for Ru and −1.65 for O. A line's dipole needn't follow from the mean Born charges, since their principal values run from 2.43 to 3.71 for Sr, from 0.92 to 1.90 for Co, from 3.76 to 6.35 for Ru and from −3.23 to −0.60 for O.", "The remaining notes are on the crystal's structure and ground state.", "The crystal has moments on Ru, which has no U, and in our tests on such compounds the gap in r²SCAN+U was typically a third of HSE06's.", "The ground state leaves out spin–orbit coupling, which is strong on Ru, and can change or remove the moments, and with them the order and any gap."]}, "run_times": {"this_property": ["r²SCAN+U finite-difference Γ-point phonons with their ground state (18 atoms, 256 k-points, spin-polarised): 11 min on 16 vCPUs (Intel Xeon).", "r²SCAN+U single point with Berry-phase polarisation, 10 runs (18 atoms, 256 k-points, spin-polarised): 37 s to 1.8 min each on 16 vCPUs (Intel Xeon), summing to 12 min.", "HSE06 single point (18 atoms, 48 k-points, spin-polarised): 4.0 min on 16 vCPUs (Intel Xeon).", "HSE06 DFPT permittivity and Born charges with their ground state (18 atoms, 48 k-points, further k-points of its own for the field's response, spin-polarised): 4.5 min on 32 vCPUs (AMD EPYC).", "Together these used 9.5 vCPU-hours."]}}